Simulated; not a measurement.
{"formula": "NiCu", "space_group": "P6_3/mmc", "property": "surface energy and work function", "of": {"face": "(1 0 -1 1)", "terminations": ["Ni, with Cu at 0.17 Å beneath it as cut", "Cu, with Ni at 0.87 Å beneath it as cut"]}, "method": {"name": "r²SCAN on a slab", "program": "dft", "known_error": "In our r²SCAN tests on four faces of Fe and Ni, work functions were 0.25 to 1.0 eV too low, and Fe's mean surface energy matched measurement; other magnets' are untested."}, "notes": ["Those differ slightly, which adds to the error of any difference between the runs, and can by itself fail a check.", "The slab was started in the crystal's magnetic order, and no other was tried at the face.", "The surface stress is rough: in our test on one face of a metal, it went from 0.8 to 1.9 N/m with the mesh and the thickness.", "The moments are sizes, for each element's outermost atoms, however deep those lie. Each is within a sphere whose radius is about 0.4 of its atom's shortest bond, so a change in that bond at the face changes the value by that alone.", "The cut breaks 23.8 Ni–Cu (2.50 Å), 19.1 Cu–Cu (2.48 Å) and 19.1 Ni–Ni (2.48 Å) bonds per nm², for the two new faces together.", "The slab's two sides differ, so its energy and stress are their means, and any pair of numbers is in the order of the terminations.", "The slab is bare and stoichiometric. A learned potential (PET-OMat) chose its cut and starting positions, from which r²SCAN relaxed it, with its middle held. A reconstruction may have been missed, and no other thickness was tried."], "caution": "The crystal's structure or ground state is in some doubt; see the notes after the results.", "values": {"mean_surface_energy_J_per_m2": 2.04, "work_function_eV": [4.68, 4.79], "mean_tensile_surface_stress_averaged_over_directions_N_per_m": 1.7, "outer_atoms_move_out_from_slab_middle_A": [{"Ni": -0.14}, {"Cu": -0.09}], "moment_within_spheres_of_topmost_atoms_μB": [{"Ni": 0.76}, {"Ni": 0.72}], "their_moment_within_spheres_in_the_crystal_μB": [{"Ni": 0.43}, {"Ni": 0.43}]}, "structure": {"cell": {"a": 2.478, "c": 8.193}, "sites": [["Ni", "2c", "1/3", "2/3", 0.25], ["Cu", "2a", 0, 0, 0]], "relaxed_in": "r²SCAN", "starting_structure": "a calculated one from the Alexandria database", "slab": {"atoms": 20, "thickness_A": 10.4, "surface_cell": {"a": 2.48, "b": 8.56, "gamma": 81.7}}}, "ground_state": {"method": "r²SCAN", "program": "dft", "energy_above_hull_meV_per_atom": 49, "magnetic_order": "antiferromagnetic", "kind_of_order_is_decided_in_this_method": false}, "notes_on_the_results": {"notes": ["Another cut of this face gives 2.03 J/m².", "The remaining notes are on the crystal's structure and ground state.", "Another structure of this formula, one from the Materials Project in space group R-3m, lies 10 meV per atom below the crystal.", "The magnetic order is undecided, since the lowest states are too close to rank with confidence. DFT often gives a metal weak moments that the real one lacks, so this one's may not be real."]}, "run_times": {"this_property": ["The learned potential PET-OMat, first guess at the structure, which DFT may not use (4 atoms): 9 s on 4 vCPUs (AMD EPYC).", "The learned potential PET-OMat, screening and relaxations of candidate slabs, 3 runs (at most 96 atoms): from 35 s (1 face) to 93 s (14 faces) on 16 vCPUs, summing to 2.8 min.", "r²SCAN relaxation in a fixed cell, 4 runs (spin-polarised, cell with vacuum, 4 steps): from 15 s (8 atoms, 225 k-points) to 4.4 min (40 atoms, 45 k-points) on 16 vCPUs (AMD EPYC), summing to 9.1 min.", "r²SCAN single point, 3 runs (spin-polarised): from 29 s (4 atoms, 3,872 k-points) to 2.0 min (4 atoms, 4,774 k-points) on 4 vCPUs (AMD EPYC), summing to 3.4 min.", "r²SCAN single point, 4 runs (spin-polarised): from 76 s (20 atoms, 154 k-points, cell with vacuum) to 7.1 min (40 atoms, 88 k-points, cell with vacuum) on 16 vCPUs (AMD EPYC), summing to 16 min.", "r²SCAN single point (4 atoms, 4,928 k-points, spin-polarised): 13 min on 4 vCPUs (AMD EPYC).", "Together these used 8.5 vCPU-hours.", "These runs were for 4 cuts of its faces together."]}}